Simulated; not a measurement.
{"formula": "CaSbF5", "space_group": "C2/c", "property": "relaxed structure and formation energy", "method": {"name": "r²SCAN", "program": "dft", "known_error": "On oxides and halides in our tests, it missed measured formation enthalpies by 0.07 eV per atom and volumes by 1% on average. Its competing phases and elements may have used any of our builds. Put on one zero, their energies agreed within 0.13 meV per atom in nine of ten, but about one magnetic run in fifty ended in another state."}, "notes": ["The values with spin–orbit coupling rest on a further run, with no atom moved. All the others leave it out.", "The hull is built from a list of measured and predicted phases of these elements, in the same method. Most of those were relaxed by a learned potential and then loosely by DFT, which in a few left the potential's cell as it was.", "A label such as F1 counts that element's sites, in the structure's order.", "The formation energy is relative to fcc Ca, rhombohedral Sb and F₂ molecules.", "The gap of a halide in r²SCAN is typically 25 to 35% too narrow, by our tests."], "structure": {"cell": {"a": 9.031, "b": 7.194, "c": 8.347, "beta": 112.05}, "sites": [["Ca", "4a", 0, 0, 0], ["Sb", "4e", 0, 0.4989, 0.25], ["F", "4e", 0, 0.0827, 0.25], ["F", "8f", 0.0348, 0.3127, 0.5942], ["F", "8f", 0.2348, 0.4404, 0.8953]], "relaxed_in": "r²SCAN", "before_relaxation": {"source": "a calculated one from the Alexandria database", "space_group": "C2/c", "cell": {"a": 9.487, "b": 7.252, "c": 8.348, "beta": 114.54}, "sites": [["Ca", "4a", 0, 0, 0], ["Sb", "4e", 0, 0.4886, 0.25], ["F", "4e", 0, 0.0993, 0.25], ["F", "8f", 0.0142, 0.3158, 0.5839], ["F", "8f", 0.2384, 0.4641, 0.8823]]}}, "values": {"formation_energy_eV_per_atom": -3.157, "energy_above_hull_meV_per_atom": 80, "cohesive_energy_eV_per_atom": 4.45, "band_gap_eV": 4.88, "gap_is_direct": true, "least_direct_gap_eV": 4.88, "density_g_per_cm3": 3.39, "volume_Å3_per_atom": 17.95, "magnetic_order": "none", "formation_energy_with_spin_orbit_eV_per_atom": -3.15, "band_gap_with_spin_orbit_eV": 4.84, "least_direct_gap_with_spin_orbit_eV": 4.84, "dimensions_of_bonding": 3, "is_polar": false, "nearest_neighbours_Å": {"Sb–F": 1.98, "Ca–F": 2.17}, "neighbours": {"Ca": "6 F (2 at 2.17, 2 at 2.26 and 2 at 2.36 Å) [CaF₆ octahedron, angles 86 to 94°]", "Sb": "4 F (2 at 1.98 and 2 at 2.06 Å) [SbF₄, all to one side, with angles of 81, 82, 94 and 155°]", "F1": "2 Ca at 2.17 Å (148° apart)", "F2": "1 Sb at 1.98 Å and 1 Ca at 2.36 Å", "F3": "1 Sb at 2.06 Å and 1 Ca at 2.26 Å"}, "lowest_mixture_of_other_formulas": [{"formula": "SbF3", "space_group": "Ama2", "share_of_atoms": 0.571, "formation_energy_eV_per_atom": -2.482, "structure_is_from": "the Materials Project"}, {"formula": "CaF2", "space_group": "Fm-3m", "share_of_atoms": 0.429, "formation_energy_eV_per_atom": -4.245, "structure_is_from": "the Materials Project"}], "energy_above_that_mixture_meV_per_atom": 80}, "notes_on_the_results": {"notes": ["DFT reaches this structure both by itself and after a learned potential has taken the relaxation's first steps. No distortion of lower symmetry was looked for, except any that an order of spins or orbitals brings, so the crystal may be unstable against one.", "Through its 6 F, Ca shares corners with 2 Ca (Ca–F–Ca 148°) and 4 Sb. Through its 4 F, Sb shares corners with 4 Ca.", "Another structure of this formula, one from the Materials Project in space group Cmcm, lies 69 meV per atom below the crystal. That structure has a formation energy of −3.226 eV per atom and 13.8 Å³ per atom, and is listed with 28 atoms in its primitive cell. On its own mesh of k-points, that structure's gap is 5.5 eV in r²SCAN.", "No moments survive from a start with parallel spins.", "The band gap is direct, at Γ. The conduction bands are as low at the zone-boundary point k = (1, 0, 0), to within 0.01 eV. Here k is in the reciprocal axes of the conventional cell."]}, "run_times": {"relaxation_and_ground_state": ["The learned potential PET-MAD, first guess at the structure, which DFT may not use (14 atoms): 12 s on 4 vCPUs (AMD EPYC).", "r²SCAN single point, 4 runs (14 atoms): from 6 s (30 k-points) to 11 s (144 k-points) on 4 vCPUs (AMD EPYC), summing to 37 s.", "r²SCAN relaxation (14 atoms, 45 k-points, 7 steps): 7 s on 16 vCPUs (AMD EPYC).", "r²SCAN relaxation (14 atoms, 30 k-points, 8 steps): 12 s on 4 vCPUs (AMD EPYC).", "r²SCAN single point with band energies (14 atoms, 45 k-points, bands at 106 k-points): 10 s on 16 vCPUs (AMD EPYC).", "r²SCAN single point with band energies, 2 runs (14 atoms, 45 k-points): 8 s (bands at 10 k-points) and 9 s (bands at 30 k-points) on 4 vCPUs (AMD EPYC).", "r²SCAN+SOC single point with band energies (14 atoms, 30 k-points, bands at 11 k-points): 8 s on 16 vCPUs (AMD EPYC).", "Together these used 12 vCPU-minutes."]}}